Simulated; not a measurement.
{"material": "amorphous SiO₂/largely crystalline HfO₂ with an oxide layer of 50% Ce and 50% Po", "family": "dipole layers between amorphous silica and largely crystalline hafnia", "design": {"dopant": "Ce", "codopant": "Po", "share": 50}, "added_cations_1e14_per_cm2": {"Ce": 3.63, "Po": 3.63}, "method": "Learned potentials made this structure. NEP89 quenched the two films, and PET-MAD relaxed them, and then, with every mass set to 25 u, melted the middle of the stack at 5000 K, held it at 3200 K for 4.5 ps, cooled it to 1400 K in 9 ps and then to 100 K, and relaxed it. r²SCAN at 500 eV (PAW, Γ point, dipole correction) then relaxed it for up to 12 steps, towards 0.12 eV/Å. Atoms tagged 0 stayed where the potentials put them, and those tagged 2 moved as one body. The undoped stacks' and crystalline oxides' values were calculated beforehand in the DFT code, with the same PAW files. A threshold shift is the vacuum step of a blank, which is the same stack with a layer of HfO₂, less this stack's.", "check_against_measurements": "This method missed its check: for six elements, differences between mean shifts were 0.32 V off, where 0.25 was allowed and predicting no change gives 0.44. That supports a large change's direction, and not its size. The other quantities are unchecked. No measured shift was compared for Ce. No measured shift was compared for Po.", "limits": "There is no silicon channel, gate metal or fixed charge, and the layer was put at the interface by hand. The potentials have no explicit long-range electrostatics. PET-MAD's energies favour large dipoles more than r²SCAN's do, so it probably exaggerates differences between layers. The slab's free faces can set its gap. The melt's height is fixed by an assumed volume for each oxide, which the added thickness mostly repeats.", "note": "This is one small glass. Its step scatters from glass to glass by 0.6 to 1.2 V, depending on the layer, so only the mean of many is a prediction. A state's shares are as the DFT code divides it among the atoms, and another division would give other shares.", "zero_of_the_shifts": "The blank only adds HfO₂ to HfO₂, which should shift nothing, yet its vacuum step lies 0.26 ± 0.05 V from that of the stack with no layer, for an unknown cause. So the zero of these shifts is unsure by about that much, and those from the blank were mostly more negative than the measured ones.", "threshold_shift_of_all_cells_V": {"mean": -0.741, "standard_error": 0.06, "cells": 122, "mean_from_the_stack_with_no_layer": -0.474}, "r2SCAN": {"vacuum_step_hafnia_less_silica_eV": -0.653, "slab_gap_eV": 1.493, "highest_filled_state_shares": {"O": 0.95, "Si": 0.0, "Hf": 0.04, "Po": 0.0, "Ce": 0.0}, "lowest_empty_state_shares": {"O": 0.03, "Si": 0.0, "Hf": 0.0, "Po": 0.0, "Ce": 0.97}, "threshold_shift_V": -0.081, "largest_force_left_eV_per_angstrom": 0.411, "dopants": {"Ce": {"effective_coordination_number": 5.58, "oxygen_bond_angstrom": 2.294, "share_of_its_oxygens_on_Si": 0.15, "share_of_its_oxygens_on_Hf": 0.55}, "Po": {"effective_coordination_number": 3.84, "oxygen_bond_angstrom": 2.084, "share_of_its_oxygens_on_Si": 0.2, "share_of_its_oxygens_on_Hf": 0.4}}, "Si_O_Si_bridges": 45, "oxygens_on_one_Si": 6, "O_O_bonds": 0}, "structure_from_the_learned_potentials": {"cell_angstrom": [10.5, 10.5, 30.0], "elements": "O O Si O O O O O O O Si O O O Si Si O O Si Si O O Si Si O O Si O Si Si O Si Si Si Si Si O Si Si O Si O Si O O O O O Si O O O O O O Si O O O O O O O Si O O Si O O O O O O Hf Hf Hf O O O Hf O O O O O Hf O O O Hf Hf Hf O O O Hf O O O O O Hf O O O O O O O Hf O O O O Hf O Hf O O Hf Hf O O O Hf O O O O O Hf O Hf Hf Hf Hf O Hf O O O Hf O Hf O O O O Po Ce O O O Po O O O O Ce O O Po Ce O Ce O O Po", "tags": "101000101101001011110110100000111000111111111010111100001000001000010111221122212111221111121222212112122121221211111212211122222221111211122221111111111111111111111111", "positions_angstrom": [[6.111, 9.519, 10.419], [10.096, 2.97, 6.312], [1.076, 9.72, 11.52], [10.276, 7.886, 8.435], [8.275, 9.634, 7.792], [0.673, 5.413, 7.554], [7.637, 3.526, 10.55], [6.567, 9.819, 5.647], [1.169, 6.274, 9.991], [10.095, 4.197, 14.111], [7.968, 6.648, 6.661], [3.422, 0.5, 17.122], [10.433, 0.871, 7.857], [6.603, 4.826, 8.653], [3.886, 4.391, 11.806], [10.237, 1.318, 6.302], [4.323, 9.377, 12.349], [7.387, 5.57, 18.837], [9.219, 0.966, 12.21], [1.638, 6.596, 11.507], [8.426, 7.992, 5.805], [3.922, 0.576, 10.472], [7.285, 6.711, 12.422], [3.906, 7.888, 8.211], [1.644, 8.212, 11.69], [9.047, 0.356, 5.678], [1.273, 0.52, 8.688], [5.052, 3.951, 6.832], [8.095, 9.594, 6.179], [8.754, 8.41, 8.744], [5.225, 4.5, 10.922], [4.538, 9.608, 10.737], [3.311, 2.009, 10.018], [2.573, 0.771, 6.148], [4.541, 2.48, 7.282], [5.128, 10.182, 6.312], [8.582, 6.055, 13.085], [9.903, 5.132, 12.833], [7.472, 9.41, 11.264], [7.399, 8.336, 12.474], [6.652, 4.774, 10.25], [4.264, 3.913, 13.321], [3.322, 10.272, 13.344], [3.103, 3.121, 11.16], [4.696, 2.166, 19.153], [2.347, 10.496, 7.583], [7.728, 0.382, 11.853], [4.578, 6.407, 8.062], [9.251, 3.376, 10.319], [0.674, 6.123, 12.704], [3.048, 5.782, 11.767], [9.647, 1.915, 10.929], [7.896, 7.128, 8.23], [5.435, 1.147, 6.994], [3.135, 2.264, 6.486], [9.962, 4.317, 7.274], [10.14, 10.111, 12.148], [4.354, 2.448, 8.889], [2.32, 7.533, 7.972], [6.473, 6.124, 6.304], [8.878, 5.3, 6.551], [1.109, 0.936, 5.467], [3.925, 8.489, 9.733], [0.96, 6.769, 8.448], [9.624, 3.639, 8.721], [4.681, 8.892, 7.198], [5.628, 5.337, 7.455], [1.847, 1.87, 9.359], [3.78, 10.468, 5.388], [8.611, 8.839, 10.266], [5.886, 6.384, 13.172], [1.058, 9.995, 9.913], [5.767, 5.664, 22.601], [7.022, 2.162, 24.182], [8.6, 3.82, 19.144], [6.14, 2.057, 20.477], [8.49, 5.666, 22.788], [5.768, 2.163, 22.6], [5.73, 0.413, 24.557], [3.322, 7.461, 19.147], [5.728, 7.419, 24.557], [6.978, 4.014, 14.657], [4.618, 9.133, 18.962], [10.002, 5.583, 18.919], [0.475, 3.915, 24.549], [9.606, 7.414, 23.076], [2.91, 9.243, 14.555], [4.574, 7.42, 20.949], [7.147, 3.869, 20.657], [3.411, 0.478, 19.208], [8.742, 0.414, 19.026], [7.024, 9.161, 24.182], [8.435, 3.823, 17.011], [3.242, 2.165, 22.797], [5.77, 9.159, 22.599], [9.605, 3.914, 23.074], [0.476, 0.414, 24.55], [1.9, 7.45, 20.616], [8.492, 9.163, 22.789], [4.644, 4.014, 20.956], [9.118, 0.257, 16.931], [4.354, 7.417, 23.087], [9.973, 2.152, 18.88], [8.172, 7.412, 24.606], [2.917, 3.914, 24.609], [9.856, 7.298, 20.936], [5.729, 3.917, 24.558], [1.91, 3.94, 20.709], [8.169, 3.914, 24.601], [1.767, 9.163, 24.182], [9.869, 3.898, 20.893], [0.475, 7.414, 24.55], [1.084, 1.544, 15.602], [7.187, 0.178, 20.418], [6.024, 5.649, 20.457], [2.094, 9.279, 18.841], [0.784, 2.199, 20.42], [0.518, 5.658, 22.593], [9.887, 0.466, 20.877], [1.768, 5.662, 24.181], [7.024, 5.664, 24.182], [9.884, 9.091, 19.107], [4.663, 0.357, 20.961], [3.889, 3.92, 17.31], [9.605, 0.415, 23.076], [3.24, 9.167, 22.797], [2.916, 0.415, 24.612], [3.24, 5.666, 22.795], [0.515, 2.162, 22.595], [8.171, 0.413, 24.604], [4.356, 0.415, 23.088], [2.214, 2.258, 18.801], [8.66, 7.319, 19.203], [0.791, 9.231, 20.491], [5.896, 9.116, 20.491], [4.356, 3.917, 23.085], [6.724, 7.023, 15.94], [3.439, 3.951, 19.291], [0.164, 8.286, 15.748], [0.517, 9.16, 22.595], [8.488, 2.163, 22.788], [1.769, 2.164, 24.181], [2.914, 7.414, 24.61], [0.784, 5.654, 20.5], [7.602, 8.977, 18.204], [1.01, 4.136, 16.47], [7.185, 6.168, 10.895], [2.644, 7.59, 16.942], [5.736, 2.529, 13.801], [6.258, 4.619, 16.544], [9.109, 1.609, 13.669], [3.985, 1.106, 13.942], [7.466, 2.096, 18.896], [1.838, 9.44, 16.392], [9.881, 4.449, 11.349], [4.662, 5.785, 18.973], [9.128, 7.084, 17.189], [7.119, 7.479, 20.536], [2.898, 2.438, 16.284], [4.488, 5.607, 15.542], [2.104, 5.688, 18.808], [8.533, 8.836, 16.28], [0.717, 6.039, 16.888], [2.069, 0.165, 12.387], [9.731, 2.635, 15.567], [1.932, 0.482, 20.668], [5.23, 2.567, 15.714], [5.086, 7.319, 14.825]]}, "structure_after_r2SCAN": {"cell_angstrom": [10.5, 10.5, 30.0], "elements": "O O Si O O O O O O O Si O O O Si Si O O Si Si O O Si Si O O Si O Si Si O Si Si Si Si Si O Si Si O Si O Si O O O O O Si O O O O O O Si O O O O O O O Si O O Si O O O O O O Hf Hf Hf O O O Hf O O O O O Hf O O O Hf Hf Hf O O O Hf O O O O O Hf O O O O O O O Hf O O O O Hf O Hf O O Hf Hf O O O Hf O O O O O Hf O Hf Hf Hf Hf O Hf O O O Hf O Hf O O O O Po Ce O O O Po O O O O Ce O O Po Ce O Ce O O Po", "tags": "101000101101001011110110100000111000111111111010111100001000001000010111221122212111221111121222212112122121221211111212211122222221111211122221111111111111111111111111", "positions_angstrom": [[6.193, 9.514, 10.351], [10.096, 2.97, 6.312], [1.128, 9.67, 11.457], [10.276, 7.886, 8.435], [8.275, 9.634, 7.792], [0.673, 5.413, 7.554], [7.677, 3.504, 10.55], [6.567, 9.819, 5.647], [1.193, 6.225, 9.969], [10.325, 4.418, 14.276], [7.968, 6.648, 6.661], [3.693, 0.03, 16.595], [10.433, 0.871, 7.857], [6.603, 4.826, 8.653], [3.937, 4.347, 11.821], [10.237, 1.318, 6.302], [4.422, 9.289, 12.254], [7.782, 5.225, 18.246], [9.31, 0.951, 12.095], [1.707, 6.565, 11.464], [8.426, 7.992, 5.805], [4.015, 0.569, 10.44], [7.336, 6.695, 12.369], [3.906, 7.888, 8.211], [1.723, 8.179, 11.618], [9.047, 0.356, 5.678], [1.273, 0.52, 8.688], [5.052, 3.951, 6.832], [8.095, 9.594, 6.179], [8.754, 8.41, 8.744], [5.289, 4.459, 10.942], [4.621, 9.595, 10.672], [3.337, 1.984, 10.025], [2.573, 0.771, 6.148], [4.541, 2.48, 7.282], [5.128, 10.182, 6.312], [8.654, 6.091, 13.057], [9.974, 5.134, 12.886], [7.518, 9.396, 11.25], [7.452, 8.33, 12.463], [6.695, 4.756, 10.242], [4.348, 3.788, 13.297], [3.399, 10.186, 13.197], [3.134, 3.103, 11.155], [5.098, 1.779, 18.516], [2.347, 10.496, 7.583], [7.796, 0.363, 11.844], [4.578, 6.407, 8.062], [9.29, 3.35, 10.319], [0.725, 6.136, 12.65], [3.104, 5.744, 11.756], [9.686, 1.835, 10.763], [7.896, 7.128, 8.23], [5.435, 1.147, 6.994], [3.135, 2.264, 6.486], [9.962, 4.317, 7.274], [10.206, 10.085, 12.107], [4.354, 2.448, 8.889], [2.32, 7.533, 7.972], [6.473, 6.124, 6.304], [8.878, 5.3, 6.551], [1.109, 0.936, 5.467], [3.962, 8.482, 9.712], [0.96, 6.769, 8.448], [9.624, 3.639, 8.721], [4.681, 8.892, 7.198], [5.628, 5.337, 7.455], [1.862, 1.839, 9.393], [3.78, 10.468, 5.388], [8.664, 8.825, 10.268], [5.878, 6.424, 13.014], [1.057, 9.944, 9.858], [6.14, 5.28, 21.99], [7.395, 1.778, 23.571], [8.962, 3.466, 18.602], [6.5, 1.683, 19.883], [8.863, 5.282, 22.176], [6.141, 1.779, 21.989], [6.103, 0.029, 23.946], [3.651, 7.07, 18.565], [6.101, 7.035, 23.945], [7.035, 4.16, 14.188], [5.043, 8.703, 18.309], [10.402, 5.234, 18.279], [0.848, 3.531, 23.938], [9.979, 7.03, 22.464], [2.943, 9.092, 14.32], [4.946, 7.015, 20.313], [7.502, 3.518, 20.069], [3.8, 0.089, 18.666], [9.073, 0.019, 18.482], [7.397, 8.777, 23.571], [8.78, 3.468, 16.517], [3.615, 1.781, 22.185], [6.143, 8.776, 21.988], [9.978, 3.53, 22.463], [0.849, 0.03, 23.938], [2.272, 7.042, 20.056], [8.865, 8.78, 22.177], [5.006, 3.65, 20.339], [9.346, -0.005, 16.366], [4.727, 7.033, 22.476], [10.374, 1.8, 18.207], [8.544, 7.029, 23.994], [3.29, 3.531, 23.998], [10.24, 6.954, 20.294], [6.102, 3.533, 23.946], [2.274, 3.537, 20.138], [8.542, 3.53, 23.99], [2.14, 8.779, 23.571], [10.243, 3.522, 20.276], [0.848, 7.03, 23.938], [1.401, 0.993, 15.251], [7.546, -0.192, 19.865], [6.408, 5.297, 19.877], [2.571, 8.885, 18.409], [1.158, 1.82, 19.814], [0.891, 5.274, 21.982], [10.253, 0.081, 20.245], [2.141, 5.278, 23.57], [7.396, 5.28, 23.571], [10.395, 8.733, 18.385], [5.046, -0.041, 20.346], [4.304, 3.603, 16.727], [9.978, 0.031, 22.465], [3.613, 8.783, 22.185], [3.289, 0.031, 24.0], [3.614, 5.282, 22.184], [0.888, 1.778, 21.983], [8.544, 0.029, 23.993], [4.729, 0.031, 22.476], [2.622, 1.866, 18.232], [9.062, 6.973, 18.579], [1.174, 8.844, 19.907], [6.29, 8.718, 19.856], [4.729, 3.533, 22.474], [6.861, 6.891, 15.683], [3.788, 3.579, 18.715], [0.22, 8.372, 14.957], [0.89, 8.776, 21.983], [8.861, 1.78, 22.177], [2.142, 1.78, 23.57], [3.287, 7.031, 23.998], [1.172, 5.267, 19.888], [8.006, 8.677, 17.747], [1.413, 3.572, 16.162], [7.276, 6.144, 10.845], [2.497, 7.252, 16.45], [6.025, 2.549, 13.46], [6.373, 4.558, 16.217], [9.25, 1.752, 13.463], [4.141, 0.994, 13.74], [7.878, 1.723, 18.372], [1.804, 9.241, 16.053], [9.917, 4.313, 11.466], [5.132, 5.391, 18.315], [9.488, 6.787, 16.534], [7.522, 7.099, 19.936], [3.353, 1.975, 15.767], [4.489, 5.673, 15.361], [2.549, 5.271, 18.279], [8.78, 8.566, 15.697], [0.949, 5.537, 16.147], [2.154, 0.129, 12.252], [10.112, 2.196, 15.495], [2.296, 0.132, 20.107], [5.824, 2.207, 15.37], [5.187, 7.346, 14.689]]}, "run_times": ["melt and quench of 2 cells with the learned potential PET-MAD, 64 runs (168 atoms): 2,161 to 6,933 s each on 4 vCPUs (AMD EPYC, Intel Xeon).", "r²SCAN relaxation, 127 runs (168 atoms): 713 to 6,654 s each on 16 vCPUs (AMD EPYC, Intel Xeon).", "HSE06 single point, 4 runs (168 atoms): 959 to 1,657 s each on 16 vCPUs (AMD EPYC, Intel Xeon).", "r²SCAN relaxation, with no result as it passed its time limit: 21,604 s on 16 vCPUs (Intel Xeon)."]}